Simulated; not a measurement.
{"formula": "Sc4C5", "space_group": "Pbam", "property": "relaxed structure and formation energy", "method": {"name": "r²SCAN", "program": "dft", "known_error": "On alloys and other crystals with few anions or none in our tests, it missed measured formation enthalpies by 0.05 eV per atom and volumes by 1.5% on average. Its competing phases and elements may have used any of our builds. Put on one zero, their energies agreed within 0.13 meV per atom in nine of ten, but about one magnetic run in fifty ended in another state."}, "notes": ["A learned potential took the relaxation's first steps, and DFT finished it. No distortion of lower symmetry was looked for, except any that an order of spins or orbitals brings, so the crystal may be unstable against one.", "The hull is built from a list of measured and predicted phases of these elements, in the same method. Most of those were relaxed by a learned potential and then loosely by DFT, which in a few left the potential's cell as it was.", "In our tests the cohesive energies of 22 transition metals missed by 0.4 eV per atom on average, and a compound carries its elements' errors in proportion.", "The states at the Fermi level are averaged over about 0.1 eV.", "A label such as Sc1 counts that element's sites, in the structure's order.", "The formation energy is relative to hcp Sc (ferromagnetic in r²SCAN, unlike the real metal; the moments lower that metal by about 40 meV per Sc atom) and graphite.", "Our list of phases has no other structure of this formula, so none was compared."], "structure": {"cell": {"a": 6.122, "b": 11.16, "c": 3.383}, "sites": [["Sc", "4g", 0.1048, 0.1937, 0], ["Sc", "4h", 0.2402, 0.9569, 0.5], ["C", "2a", 0, 0, 0], ["C", "4h", 0.096, 0.6502, 0.5], ["C", "4h", 0.1417, 0.7664, 0.5]], "relaxed_in": "r²SCAN", "before_relaxation": {"source": "a calculated one from the Open Quantum Materials Database", "space_group": "Pbam", "cell": {"a": 6.12, "b": 11.179, "c": 3.385}, "sites": [["Sc", "4g", 0.1059, 0.1933, 0], ["Sc", "4h", 0.2406, 0.957, 0.5], ["C", "2a", 0, 0, 0], ["C", "4h", 0.0951, 0.65, 0.5], ["C", "4h", 0.141, 0.7667, 0.5]]}}, "values": {"formation_energy_eV_per_atom": -0.546, "energy_above_hull_meV_per_atom": 19, "cohesive_energy_eV_per_atom": 6.57, "band_gap_eV": 0.0, "states_at_fermi_level_per_eV_per_atom": 0.31, "unenhanced_sommerfeld_coefficient_mJ_per_K2_per_mol_of_atoms": 0.72, "density_g_per_cm3": 3.45, "volume_Å3_per_atom": 12.84, "magnetic_order": "none", "dimensions_of_bonding": 3, "is_polar": false, "nearest_neighbours_Å": {"C–C": 1.33, "Sc–C": 2.21}, "neighbours": {"Sc1": "9 C at 2.25 to 2.72 Å and 10 Sc at 3.19 to 3.52 Å", "Sc2": "5 C at 2.21 to 2.48 Å and 10 Sc at 3.09 to 3.52 Å", "C1": "6 Sc (2 at 2.25 and 4 at 2.29 Å)", "C2": "1 C at 1.33 Å and 4 Sc (1 at 2.38, 1 at 2.48 and 2 at 2.54 Å)", "C3": "1 C at 1.33 Å and 5 Sc (1 at 2.21, 2 at 2.31 and 2 at 2.43 Å)"}, "lowest_mixture_of_other_formulas": [{"formula": "Sc15C19", "space_group": "P4/mnc", "share_of_atoms": 0.975, "formation_energy_eV_per_atom": -0.563, "structure_is_from": "the Materials Project"}, {"formula": "Sc4C3", "space_group": "I-43d", "share_of_atoms": 0.025, "formation_energy_eV_per_atom": -0.641, "structure_is_from": "the Materials Project"}], "energy_above_that_mixture_meV_per_atom": 19}, "notes_on_the_results": {"notes": ["Through its 9 C, Sc1 shares faces with 4 Sc, edges with 10 Sc, and corners with 5 Sc. Through its 5 C, Sc2 shares edges with 8 Sc, and corners with 8 Sc (Sc–C–Sc 95 to 180°).", "The relaxed crystal is itself among the listed phases, one built by analogy with a form of Y₄C₅.", "No lower state came from starting with parallel spins."]}, "run_times": {"relaxation_and_ground_state": ["The learned potential PET-MAD, first guess at the structure, which DFT may not use (18 atoms): 17 s on 4 vCPUs (AMD EPYC).", "r²SCAN single point, 2 runs (18 atoms): 13 s (162 k-points, light settings) and 15 s (48 k-points, spin-polarised) on 4 vCPUs (AMD EPYC).", "r²SCAN single point, 3 runs (18 atoms): from 9 s (162 k-points, spin-polarised, light settings) to 12 s (396 k-points) on 16 vCPUs (AMD EPYC), summing to 32 s.", "r²SCAN relaxation (18 atoms, 180 k-points, 6 steps): 10 s on 16 vCPUs (AMD EPYC).", "r²SCAN single point with band energies (18 atoms, 210 k-points, bands at 195 k-points): 14 s on 16 vCPUs (AMD EPYC).", "Together these used 18 vCPU-minutes."]}}